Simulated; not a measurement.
{"material": "amorphous As₂₃Se₄₁Te₃₆", "family": "selector and phase-change alloys", "design": {"base": "Se", "second": "As", "second_percent": 23, "third": "Te", "third_percent": 36, "fourth": null, "fourth_percent": 0}, "nominal_atomic_percent": {"As": 23.0, "Se": 41.0, "Te": 36.0}, "method": "A learned potential (a NEP) cooled 6 melts of about 100 atoms (starting temperature 1200 K) at 0.7 K/ps, under 0.3 GPa, and another, PET-MAD, annealed them. r²SCAN+rVV10 then relaxed each glass's atoms and volume at 0 K. The melts were cooled under a load, which was chosen to bring six trial glasses near their measured densities. So fast a quench leaves more disorder than a real glass has, and the composition may really crystallise or unmix. VASP then calculated the cells in r²SCAN+rVV10 at one k-point, without spin. A cell counts as relaxed if no force is over 0.15 eV/Å. A learned potential proposes how the ions follow a strain or a field, and directions in which it slides are pinned. That can leave one cell's modulus a fifth too high. The moduli are Voigt's averages, an upper bound. Neighbours are counted within 0.4 Å of the sum of their covalent radii but not across four-membered rings, and their means are over the atoms. The mean bond length averages each kind of bond's median. The formation energy is from the elements' crystals and molecules, whose runs had their own cutoff and k-meshes, with no correction. The electrons' responses are plain r²SCAN's. The spectrum is of independent electrons on a finer mesh, with the empty bands raised by HSE06's shift. Tauc's line is fitted where α is 100,000 to 400,000 per cm. The index is at 1550 nm, from that spectrum alone. The index leaves out the defects' absorption, below the Tauc gap or under 0.25 eV in r²SCAN. A nearly gapless cell's index can be a fifth from the others'.", "check_against_measurements": {"summary": "Against measurements on chalcogenide films and glasses, this method's mean error, and its root-mean-square error in a change, were: density 3% low and 4% (32 cases, and 1 with no value); Young's modulus 14% low and 20% (32 cases); index 7% high and 11% (18 cases); dielectric constant κ 4% high and 24% (8 cases, and 2 with no value); Tauc gap 22% low and 29% (27 cases). Over amorphous materials of all sorts, they were 1% high and 2% for 50 bond lengths, and 1% high and 13% for 53 coordination numbers. Between like materials the Tauc gap did no better than predicting no change. There were too few cases to judge dielectric constant κ. No formation energy or thermal conductivity was compared.", "properties": {"density": {"bar": "met", "least_change_taken_as_resolved": "10%"}, "Young's modulus": {"bar": "missed, with an error in a change of 20%, against a bar of 13% and 44% for predicting no change", "least_change_taken_as_resolved": "22%"}, "refractive index": {"bar": "missed, with an error in a change of 11%, against a bar of 3.5% and 22% for predicting no change", "least_change_taken_as_resolved": "13%"}, "mean bond length": {"bar": "missed, with an error in a change of 2.7% among films, against a bar of 2% and 22% for predicting no change", "least_change_taken_as_resolved": "4%"}, "mean coordination number": {"bar": "missed, with an error in a change of 13% (15% among films), against a bar of 10% and 69% for predicting no change", "least_change_taken_as_resolved": "17%"}}, "failed": {"Tauc gap, between like materials": "an error in a change of 29%, against a bar of 9% and 24% for predicting no change"}}, "remarks": ["Tauc's line is fitted to the cells' mean r²SCAN spectrum of independent electrons, raised by that much, where α is 100,000 to 400,000 cm⁻¹."], "density_g_per_cm3": {"mean": 4.983, "standard_error": 0.014, "cells": 6}, "youngs_modulus_gpa": {"mean": 16.952, "standard_error": 0.628, "cells": 6}, "refractive_index": {"mean": 3.726, "standard_error": 0.075, "cells": 4}, "tauc_gap_ev": {"mean": 0.906, "standard_error": 0.04, "cells": 4}, "mean_coordination": {"mean": 2.307, "standard_error": 0.012, "cells": 6}, "mean_bond_length_angstrom": {"mean": 2.559, "standard_error": 0.003, "cells": 6}, "formation_energy_ev_per_atom": {"mean": 0.046, "standard_error": 0.003, "cells": 6}, "reuss_lower_bound_on_youngs_modulus_gpa": 15.378, "neighbours": {"As": {"As": {"number": 0.058, "median_distance_angstrom": 2.508}, "Se": {"number": 2.326, "median_distance_angstrom": 2.429}, "Te": {"number": 0.63, "median_distance_angstrom": 2.672}}, "Se": {"As": {"number": 1.305, "median_distance_angstrom": 2.429}, "Se": {"number": 0.081, "median_distance_angstrom": 2.345}, "Te": {"number": 0.622, "median_distance_angstrom": 2.59}}, "Te": {"As": {"number": 0.403, "median_distance_angstrom": 2.672}, "Se": {"number": 0.708, "median_distance_angstrom": 2.59}, "Te": {"number": 1.083, "median_distance_angstrom": 2.81}}}, "spectrum": {"note": "Near and below the gap it includes the defect states that so fast a quench leaves.", "photon_energy_ev": [0.4, 0.9, 1.4, 1.9, 2.4, 2.9, 3.4, 3.9], "epsilon_2": [0.0, 3.478, 4.308, 8.962, 12.408, 13.615, 12.783, 11.058]}, "notes_on_the_results": {"remarks": ["Cell 2 gave no response to a field. Its gap in r²SCAN is under 0.25 eV, which is too narrow for a finite field.", "Cell 3 gave no response to a field. Its gap in r²SCAN is under 0.25 eV, which is too narrow for a finite field.", "Cell 4 gave no response to a field. Its Born charges missed their sum rule by over 0.1 e an atom, as a stalled run's can, and it is left out.", "HSE06's highest filled and lowest empty levels at Γ, which may be a defect's, lie 1.26, 0.31, 0.25, 0.81 eV apart in the cells. It puts the six levels on each side of the gap 0.35 eV further apart, on average, than r²SCAN does.", "The cells' own indices are 3.536, 3.841, 3.850, 3.668, and those cells' mean density is 4.988 g/cm³."]}, "run_times": ["melt and quench on a learned NEP in LAMMPS, and an anneal on PET-MAD-S 1.6, 6 runs (97 to 103 atoms): 1,157 to 1,268 s each on 4 vCPUs (AMD EPYC).", "r²SCAN+rVV10 relaxation in VASP, 6 runs (97 to 103 atoms): 978 to 2,328 s each on 16 vCPUs (AMD EPYC, Intel Xeon).", "r²SCAN response to a field in VASP, 2 runs (97 to 103 atoms): 3,105 to 10,601 s each on 16 vCPUs (AMD EPYC).", "r²SCAN+rVV10 force constants in VASP (97 atoms): 567 s on 16 vCPUs (AMD EPYC).", "r²SCAN+rVV10 elastic constants in VASP, 6 runs (97 to 103 atoms): 816 to 2,480 s each on 16 vCPUs (AMD EPYC, Intel Xeon).", "HSE06 levels in VASP, 4 runs (97 to 103 atoms): 149 to 332 s each on 16 vCPUs (AMD EPYC).", "r²SCAN optical spectrum in VASP, 4 runs (97 to 103 atoms): 555 to 910 s each on 16 vCPUs (AMD EPYC).", "r²SCAN response to a field in VASP, with no result, 2 runs: 107 to 174 s each on 16 vCPUs (AMD EPYC)."]}